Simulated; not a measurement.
{"formula": "NbNiRu", "space_group": "Amm2", "property": "magnetic moments under pressure", "method": {"name": "r²SCAN, from cells of slightly less and more volume with the shape and atoms relaxed, at 0 K", "program": "dft", "known_error": "In our tests of r²SCAN on three strongly magnetic metals, the net moment's fall with pressure was within 12% of the measured one in two of them, but three times too small in YFe₂, and in 29 crystals whose d ln m/d ln V was 1 or more, another meta-GGA found no magnetic order in half, and typically differed by a factor of two in the rest."}, "caution": "The crystal's structure or ground state is in some doubt; see the notes after the results.", "structure": {"cell": {"a": 3.789, "b": 3.731, "c": 11.765}, "sites": [["Nb", "2a", 0, 0, 0], ["Nb", "2a", 0, 0, 0.3096], ["Ni", "2b", 0.5, 0, 0.1519], ["Ni", "2b", 0.5, 0, 0.4889], ["Ru", "2a", 0, 0, 0.6493], ["Ru", "2b", 0.5, 0, 0.8185]], "relaxed_in": "r²SCAN", "starting_structure": "a calculated one from the Alexandria database"}, "values": {"log_moment_slope_with_log_volume": 13.2, "hydrostatic_bulk_modulus_GPa": 243}, "ground_state": {"method": "r²SCAN", "program": "dft", "energy_above_hull_meV_per_atom": 51, "magnetic_order": "ferromagnetic", "kind_of_order_is_decided_in_this_method": false}, "notes_on_the_results": {"notes": ["With 2% less and more volume (steps of 0.02 in ln V), and the shape and atoms relaxed, in the same magnetic order, the pressure changes by +5.07 and −4.64 GPa, which is a bulk modulus of 243 GPa. Each 1% of volume changes a by 0.35%, b by 0.29% and c by 0.36%.", "The integral of the spin density's size, which is 0.07 μB per atom, changes by −28.23% when squeezed and by +24.72% when stretched, so d ln m/d ln V is 13.24. The net moment changes by −0.043 and +0.036 μB per formula unit.", "The remaining notes are on the crystal's structure and ground state.", "The magnetic order is undecided, since the lowest states are too close to rank with confidence. DFT often gives a metal weak moments that the real one lacks, so this one's may not be real."]}, "run_times": {"this_property": ["r²SCAN relaxation in a fixed cell, 8 runs (6 atoms, 1,080 k-points, spin-polarised): from 22 s (2 steps) to 67 s (4 steps) on 16 vCPUs, summing to 5.2 min."]}}